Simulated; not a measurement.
{"material": "Pnma MoGe₂(001) on Im-3m W(110)", "family": "joints between two conductors", "design": {"substrate": "W", "film": "MoGe2", "fit": 1}, "method": "One abrupt interface between two stoichiometric slabs in vacuum, at 0 K, with the film strained to the substrate. Indices are on the axes of each space group's standard setting. Each crystal was relaxed beforehand in r²SCAN+rVV10 in VASP. The learned potential PET-MAD ranked its faces and endings, and with D3 chose the arrangement, and but for magnetic metals and some other magnets set the film's thinning and inner displacements and each slab's far face, which DFT holds as they are. r²SCAN+rVV10 in our DFT code (PAW, 480 eV, dipole correction) relaxed up to 6 Å on each side of the interface, and the same atoms of each slab alone, for up to three pairs of endings. The values are those of the pair with the highest work of separation less the cost of its two cuts, which is the potential's less what the bare slabs gain in DFT.", "check_against_measurements": {"summary": "The works were compared with published values for 30 pairs. The 6 pairs of solid elements, whose values rest on estimated surface energies, were 0.27 J/m² off (root mean square), but the 24 of a metal on a carbide, nitride or boride, mostly measured as liquid drops and then raised by 28% (the median by which the solid metals' calculated surface energies exceed their liquids' measured surface tensions), were 1.3 J/m² too high on average, and their differences hardly beat predicting none (1.15 against 1.26 J/m²). The work functions of 41 faces, nearly all of elements, were 0.31 eV off, and 0.11 eV too low on average. Works between other compounds, and the distance, are unchecked. About a fifth of the library was added after this comparison: most of its magnets, ordered alloys and semimetals, every crystal of over 24 atoms, and those with Pr, Nd or a noble gas.", "properties": {"work of separation": {"bar": "missed, with an error in a change of 1.18 J/m², against a bar of 0.45 and 1.44 for predicting no change", "least_change_taken_as_resolved": "1.45 J/m²"}, "contact potential": {"bar": "missed, with an error in a change of 0.41 eV, against a bar of 0.30 and 0.82 for predicting no change", "least_change_taken_as_resolved": "0.45 eV"}}}, "warnings": ["Nothing tests how far the two crystals would react in time, or whether this interface could be grown. Other faces, endings or oxygen contents can give very different values."], "caution": "Some of these results are doubtful; see the notes after them.", "substrate": {"formula": "W", "space_group": "Im-3m", "lattice_lengths_A": [3.159, 3.159, 3.159], "face": "(110)", "cells_in_the_ending": 1, "outer_planes_before_relaxing": "W, W at 2.2 Å", "bare_work_function_eV": 4.99}, "film": {"formula": "MoGe2", "space_group": "Pnma", "lattice_lengths_A": [6.334, 3.451, 8.56], "face": "(001)", "cells_in_the_ending": 1, "outer_planes_before_relaxing": "Ge, Mo at 0.3 Å, Mo at 1.7 Å, Ge at 2.0 Å", "on_the_relaxed_bare_face": "each element's outermost atom lies at a depth of 0.0 Å for Ge and 0.3 Å for Mo", "note": "The lattice lengths are the unstrained crystal's, and the bare levels the strained film's.", "bare_work_function_eV": 4.25}, "fit": "3 cells of MoGe₂(001) on 9 of W(110), with [110] along [3-3-1], in 63.5 Å² and 108 atoms; the film is strained by +1.5% and −4.6% in the plane and +0.9% along its normal", "values": {"work_of_separation_J_per_m2": 4.33, "shortest_distance_across_A": 2.45, "contact_potential_eV": -0.74}, "standard_errors": {}, "definitions": {"work_of_separation_J_per_m2": "The energy to part the interface into two relaxed slabs, with the film still strained.", "shortest_distance_across_A": "The shortest distance between an atom of the substrate and one of the film.", "contact_potential_eV": "The film's work function less the substrate's, on the bare faces that join."}, "search": ["the learned potential PET-MAD, with D3's dispersion, relaxed 32 placings of 2 pairs of endings, and has a work of separation of 4.45 J/m² for this one", "MoGe₂ ends, before relaxing and in one cell of its face, in Ge, Mo at 0.3 Å, Mo at 1.7 Å, Ge at 2.0 Å"], "other_endings": ["in the same DFT with MoGe₂ ending in Ge, Ge at 0.7 Å, Ge at 1.5 Å, Mo at 1.8 Å, which ranks 0.97 J/m² behind: contact potential +0.33 eV and work of separation 3.44 J/m², with a bare work function of 5.32 eV for MoGe₂ and Ge–W nearest across (its joined cell's furthest atom, of Ge, moved 1.14 Å)"], "bonding": "shortest distance across 2.45 Å (Ge–W, the film's atom first); contacts within 1.17 times their covalent radii and 0.7 Å of both atoms' shortest: Ge–W 14.2 per nm² at 2.45–3.08 Å, Mo–W 11.0 per nm² at 2.53–3.03 Å", "structure": {"cell_A": [[-6.383, 2.579, 0.0], [-5.471, -7.738, 0.0], [0.0, 0.0, 38.4]], "symbols": "W W W W W W W W W W W W W W W W W W W W W W W W W W W W W W W W W W W W W W W W W W W W W W W W W W W W W W Ge Ge Ge Mo Mo Ge Ge Ge Ge Mo Mo Ge Ge Ge Ge Mo Mo Ge Ge Ge Ge Mo Mo Ge Ge Ge Ge Mo Mo Ge Ge Ge Ge Mo Mo Ge Ge Ge Ge Mo Mo Ge Ge Ge Ge Mo Mo Ge Ge Ge Ge Mo Mo Ge", "substrate_atoms": 54, "positions_from_the_learned_potential_A": [[-8.21, -3.87, 6.55], [-9.12, -5.16, 8.7], [-8.21, -3.87, 10.93], [-9.12, -5.15, 13.17], [-8.22, -3.86, 15.42], [-9.12, -5.21, 17.7], [-5.47, -3.87, 6.55], [-6.38, -5.16, 8.7], [-5.47, -3.87, 10.93], [-6.39, -5.16, 13.16], [-5.49, -3.87, 15.36], [-6.45, -5.17, 17.53], [-6.38, -1.29, 6.55], [-7.29, -2.58, 8.7], [-6.38, -1.29, 10.93], [-7.3, -2.58, 13.17], [-6.41, -1.29, 15.42], [-7.29, -2.6, 17.74], [-2.73, -3.87, 6.55], [-10.03, -2.58, 8.7], [-9.12, -1.29, 10.93], [-3.65, -5.16, 13.17], [-9.1, -1.28, 15.41], [-3.62, -5.1, 17.58], [-3.65, -1.29, 6.55], [-4.56, -2.58, 8.7], [-3.65, -1.29, 10.93], [-4.56, -2.58, 13.16], [-3.63, -1.28, 15.39], [-4.62, -2.6, 17.49], [-4.56, 1.29, 6.55], [-5.47, 0.0, 8.7], [-4.56, 1.29, 10.93], [-5.47, -0.0, 13.16], [-4.55, 1.29, 15.39], [-5.46, 0.0, 17.58], [-0.91, -1.29, 6.55], [-8.21, 0.0, 8.7], [-7.3, 1.29, 10.93], [-8.2, -0.0, 13.17], [-7.28, 1.27, 15.4], [-8.16, -0.01, 17.77], [-7.29, -6.45, 6.55], [-2.73, 0.0, 8.7], [-7.3, -6.45, 10.93], [-2.73, -0.0, 13.17], [-7.31, -6.45, 15.38], [-2.65, -0.06, 17.58], [-4.56, -6.45, 6.55], [-11.85, -5.16, 8.7], [-10.94, -3.87, 10.93], [-6.38, 2.58, 13.16], [-10.92, -3.85, 15.38], [-5.46, -7.67, 17.53], [-3.19, -2.83, 31.85], [-5.18, -1.31, 31.11], [-7.16, 0.1, 30.11], [-8.92, -1.88, 29.82], [-5.85, -1.45, 28.51], [-3.77, -2.89, 28.21], [-8.2, -1.77, 27.37], [-6.67, 0.16, 26.67], [-4.71, -1.29, 25.86], [-2.64, -2.73, 25.53], [-5.98, 0.27, 24.19], [-7.75, -1.73, 23.87], [-3.32, -2.86, 23.04], [-5.14, -1.34, 22.35], [-7.13, 0.04, 21.53], [-8.89, -1.93, 21.21], [-5.86, -1.42, 19.84], [-3.65, -2.88, 19.72], [-9.27, -3.69, 31.85], [-4.88, -4.75, 31.11], [-6.85, -3.34, 30.11], [-8.62, -5.32, 29.82], [-5.55, -4.89, 28.51], [-9.85, -3.75, 28.21], [-7.9, -5.21, 27.37], [-6.37, -3.27, 26.67], [-4.41, -4.73, 25.86], [-8.72, -3.59, 25.53], [-5.67, -3.16, 24.18], [-7.46, -5.16, 23.84], [-9.42, -3.71, 23.06], [-4.87, -4.78, 22.34], [-6.81, -3.3, 21.48], [-8.61, -5.32, 21.23], [-5.52, -4.71, 19.82], [-10.02, -3.86, 19.76], [-3.5, 0.61, 31.85], [-5.48, 2.13, 31.11], [-6.55, -6.78, 30.11], [-2.84, -1.02, 29.82], [-6.16, 1.98, 28.51], [-4.07, 0.55, 28.21], [-2.12, -0.91, 27.37], [-6.06, -6.71, 26.67], [-10.49, -5.59, 25.86], [-2.94, 0.71, 25.53], [-5.38, -6.59, 24.19], [-1.68, -0.86, 23.86], [-3.63, 0.6, 23.04], [-5.5, 2.1, 22.37], [-6.48, -6.71, 21.34], [-2.78, -1.01, 21.22], [-6.21, 1.83, 19.89], [-4.02, 0.56, 19.68]], "relaxed_positions_A": [[-8.21, -3.87, 6.55], [-9.12, -5.16, 8.7], [-8.21, -3.87, 10.93], [-9.12, -5.15, 13.16], [-8.22, -3.86, 15.41], [-9.12, -5.2, 17.7], [-5.47, -3.87, 6.55], [-6.38, -5.16, 8.7], [-5.47, -3.87, 10.93], [-6.39, -5.16, 13.16], [-5.49, -3.86, 15.37], [-6.47, -5.17, 17.54], [-6.38, -1.29, 6.55], [-7.29, -2.58, 8.7], [-6.38, -1.29, 10.93], [-7.3, -2.57, 13.16], [-6.41, -1.29, 15.42], [-7.3, -2.59, 17.75], [-2.73, -3.87, 6.55], [-10.03, -2.58, 8.7], [-9.12, -1.29, 10.93], [-3.65, -5.15, 13.16], [-9.1, -1.28, 15.42], [-3.62, -5.09, 17.6], [-3.65, -1.29, 6.55], [-4.56, -2.58, 8.7], [-3.65, -1.29, 10.93], [-4.56, -2.57, 13.16], [-3.63, -1.28, 15.4], [-4.62, -2.59, 17.49], [-4.56, 1.29, 6.55], [-5.47, 0.0, 8.7], [-4.56, 1.29, 10.93], [-5.47, 0.0, 13.16], [-4.55, 1.3, 15.4], [-5.47, -0.01, 17.59], [-0.91, -1.29, 6.55], [-8.21, 0.0, 8.7], [-7.3, 1.29, 10.93], [-8.2, -0.0, 13.17], [-7.28, 1.27, 15.41], [-8.16, 0.02, 17.76], [-7.29, -6.45, 6.55], [-2.73, 0.0, 8.7], [-7.3, -6.45, 10.93], [-2.73, -0.0, 13.16], [-7.31, -6.45, 15.37], [-2.65, -0.04, 17.62], [-4.56, -6.45, 6.55], [-11.85, -5.16, 8.7], [-10.94, -3.87, 10.93], [-6.38, 2.58, 13.16], [-10.93, -3.86, 15.38], [-5.45, -7.65, 17.55], [-3.18, -2.87, 31.85], [-5.16, -1.36, 31.11], [-7.14, 0.05, 30.11], [-8.9, -1.93, 29.82], [-5.84, -1.5, 28.51], [-3.76, -2.94, 28.21], [-8.19, -1.82, 27.37], [-6.66, 0.12, 26.67], [-4.7, -1.34, 25.86], [-2.62, -2.78, 25.53], [-5.97, 0.22, 24.19], [-7.73, -1.78, 23.85], [-3.29, -2.9, 23.03], [-5.11, -1.39, 22.34], [-7.11, 0.0, 21.61], [-8.87, -1.96, 21.19], [-5.89, -1.44, 19.84], [-3.64, -2.88, 19.72], [-9.26, -3.73, 31.85], [-4.86, -4.79, 31.11], [-6.84, -3.39, 30.11], [-8.6, -5.37, 29.82], [-5.53, -4.94, 28.51], [-9.83, -3.8, 28.21], [-7.88, -5.26, 27.37], [-6.35, -3.32, 26.67], [-4.4, -4.78, 25.86], [-8.7, -3.64, 25.53], [-5.66, -3.21, 24.18], [-7.43, -5.2, 23.83], [-9.39, -3.75, 23.05], [-4.84, -4.82, 22.34], [-6.8, -3.34, 21.53], [-8.6, -5.35, 21.21], [-5.5, -4.7, 19.82], [-10.03, -3.89, 19.75], [-3.48, 0.56, 31.85], [-5.47, 2.08, 31.11], [-6.53, -6.83, 30.11], [-2.83, -1.07, 29.82], [-6.14, 1.94, 28.51], [-4.06, 0.5, 28.21], [-2.11, -0.96, 27.37], [-6.05, -6.76, 26.67], [-10.47, -5.64, 25.86], [-2.92, 0.66, 25.53], [-5.36, -6.64, 24.18], [-1.66, -0.9, 23.85], [-3.61, 0.56, 23.04], [-5.48, 2.06, 22.36], [-6.46, -6.72, 21.42], [-2.73, -1.04, 21.21], [-6.25, 1.78, 19.91], [-4.05, 0.52, 19.7]], "largest_force_eV_per_A": 0.008}, "notes_on_the_results": {"warnings": ["Alone, the slab of MoGe₂ has rearranged, moving an atom of Ge by 1.5 Å. Its bare levels are that slab's, and the work is measured against it."]}, "run_times": ["structure search with the learned potential PET-MAD and D3 (108 atoms): 191 s on 16 vCPUs (AMD EPYC).", "r²SCAN+rVV10 relaxation of a slab in our DFT code, 5 runs (54 to 108 atoms): 63 to 486 s each on 16 vCPUs (AMD EPYC).", "r²SCAN+rVV10 single point of a slab in our DFT code, 2 runs (108 atoms): 219 to 242 s each on 60 vCPUs (AMD EPYC).", "r²SCAN+rVV10 single point of a slab in our DFT code, 3 runs (54 atoms): 54 to 60 s each on 16 vCPUs (AMD EPYC)."]}